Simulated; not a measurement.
{"formula": "LaYAgSn", "space_group": "F-43m", "property": "a calculation that gave no result", "of": {"calculation": "magnetocrystalline anisotropy", "settings": {"functional": "r2SCAN", "self-consistent": false}}, "method": {"name": "magnetocrystalline anisotropy, for the crystal as relaxed in r²SCAN", "program": "dft"}, "caution": "The crystal's structure or ground state is in some doubt; see the notes after the results.", "structure": {"cell": {"a": 7.6}, "sites": [["La", "4a", 0, 0, 0], ["Y", "4b", 0.5, 0.5, 0.5], ["Ag", "4c", 0.25, 0.25, 0.25], ["Sn", "4d", 0.75, 0.75, 0.75]], "relaxed_in": "r²SCAN", "starting_structure": "a calculated one from the Alexandria database"}, "ground_state": {"method": "r²SCAN", "program": "dft", "energy_above_hull_meV_per_atom": 103, "magnetic_order": "ferromagnetic"}, "notes_on_the_results": {"notes": ["No orbital moments are given, since the spins' response to spin–orbit coupling could not be solved. By its cubic symmetry the crystal has no anisotropy of second order.", "The remaining notes are on the crystal's structure and ground state.", "DFT often gives a metal weak moments that the real one lacks, so this one's may not be real."]}, "run_times": {"this_calculation": ["r²SCAN single point with force-theorem magnetic anisotropy, stopped by an error (4 atoms, 7×7×7 k-mesh, spin-polarised): 9 s on 16 vCPUs (AMD EPYC)."]}}